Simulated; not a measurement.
{"formula": "CaYV2O6", "space_group": "P2_1", "property": "orbital make-up of the electronic states", "method": {"name": "r²SCAN+U (U = 1 eV on V), with Löwdin's projections of the states", "program": "our DFT code", "known_error": "In our tests on eleven compounds of Cr to Ni, VASP's U, which acts on other orbitals than our DFT code's, gave the d states 1 to 9 points more of the valence edge, in one made the lowest empty state another band's, and moved the d states' centre up by up to 0.4 eV and the anion's p down by up to 0.6 in the five where those were compared, while another choice of orbitals often changes a share by 10 to 60% of itself."}, "notes": ["Our DFT code projects the states on free atoms' orbitals, made orthogonal by Löwdin's method, and our own script averages over energy, so counts and shares are approximate.", "A shell's centre is the mean energy of the middle 80% of its filled states, over all its element's atoms, and its marks are the means around their 10% and 90% points. Its count includes its share of the bonds, so a formally empty shell has one too.", "What a shell has below the lowest energy that is counted, as in the 2s bands of N, O and F, is left out, so its count can be short.", "Energies are from the valence-band top, and states are counted down to −12 eV. A shell may have gaps between its marks, so its centre is a mean and needn't be a level. Weight in a distant band can pull a mark far out, and the centre too.", "The U lowers the filled states of the shell that it acts on and raises the empty ones, so these figures depend on its size.", "The shares of the highest filled and the lowest empty state are means over any states that are degenerate with them. Those within 0.3 eV can differ, since a flatter band nearby can outweigh that state.", "The rest of the states lies in shells that aren't named, such as most elements' outer s, or in no orbital, as between the atoms. Most metals' empty p shells aren't projected on, so their neighbours' counts and shares take in part of that weight.", "The empty d shell of Ca is projected on for the shares, and not for the counts.", "The d shells of Ca and Y are wide enough to take in part of the neighbours' states, so their weight in the filled states can be too high.", "The remaining notes are on the crystal's structure and ground state.", "The crystal's relaxation began in space group Pmc2_1 with 20 atoms in the primitive cell, and didn't keep that symmetry.", "In our tests on oxides, the gap in r²SCAN with a U missed measured ones by 0.5 eV on average, and was about as often too wide as too narrow.", "r²SCAN+U can choose the wrong magnetic order, or give one to a crystal that really has none.", "With a U, an order of the d orbitals can distort a crystal far more than it really does."], "caution": "The crystal's structure or ground state is in some doubt; see the notes after the results.", "values": {"filled_shells": {"Y 4d": {"electrons_per_atom": 1.2, "centre_eV": -4.74, "lower_mark_eV": -6.3, "upper_mark_eV": -2.9}, "V 3d": {"electrons_per_atom": 3.0, "centre_eV": -3.33, "lower_mark_eV": -6.0, "upper_mark_eV": -0.2}, "O 2p": {"electrons_per_atom": 5.0, "centre_eV": -4.19, "lower_mark_eV": -6.0, "upper_mark_eV": -2.6}}, "shares_within_0.3_eV_of_the_valence_band_top_percent": {"V 3d": 75, "O 2p": 22, "Y 4d": 1, "Ca 3d": 1, "the rest": 1}, "shares_within_0.3_eV_of_the_conduction_band_bottom_percent": {"V 3d": 77, "O 2p": 19, "Y 4d": 1, "Ca 3d": 1, "the rest": 2}, "shares_of_the_highest_filled_state_percent": {"V 3d": 72, "O 2p": 25, "Y 4d": 1, "the rest": 1}, "shares_of_the_lowest_empty_state_percent": {"V 3d": 78, "O 2p": 18, "Ca 3d": 1, "Y 4d": 1, "the rest": 2}}, "structure": {"cell": {"a": 5.268, "b": 5.499, "c": 7.62, "beta": 90.3}, "sites": [["Ca", "2a", 0.2421, 0, 0.4988], ["Y", "2a", 0.2657, 0.1173, 0.9973], ["V", "2a", 0.2419, 0.5545, 0.7457], ["V", "2a", 0.2454, 0.5544, 0.2541], ["O", "2a", 0.0364, 0.2457, 0.2868], ["O", "2a", 0.0574, 0.2521, 0.7099], ["O", "2a", 0.1492, 0.5213, 0.0006], ["O", "2a", 0.3328, 0.5779, 0.5007], ["O", "2a", 0.4565, 0.8503, 0.8066], ["O", "2a", 0.461, 0.862, 0.1959]], "relaxed_in": "r²SCAN+U (U = 1 eV on V)", "starting_structure": "a guess, made by putting other elements into another crystal's structure, and relaxing or resizing it with learned potentials"}, "ground_state": {"method": "r²SCAN+U", "program": "our DFT code", "energy_above_hull_meV_per_atom": 0, "magnetic_order": "antiferromagnetic"}, "notes_on_the_results": {"notes": ["The remaining notes are on the crystal's structure and ground state.", "The electrons with a U may settle in several states, and this is the lowest that a search found in this cell."]}, "run_times": {"this_property": ["Our DFT code, r²SCAN+U single point with density of states, 2 runs (20 atoms, 144 k-points, 880-point k-mesh for the density of states, spin-polarised): 3.8 to 6.3 min each on 16 vCPUs (AMD EPYC).", "Of these, the runs added for the analysis of the shells (methods run: r²SCAN+U) used 61 vCPU-minutes.", "Of these, the runs added for the analysis of the band edges (methods run: r²SCAN+U) used 1.7 vCPU-hours.", "A calculation may also rest on runs that weren't added for it."]}}